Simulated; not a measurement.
{"formula": "TiO2", "space_group": "I4/m", "property": "refractive index and optical absorption", "method": {"name": "r²SCAN by independent particles, moved to HSE06's gap, without excitons, local fields, phonons or spin–orbit coupling", "program": "dft", "known_error": "In our tests on 54 crystals with direct gaps over 1.2 eV, it missed the refractive index measured below the gap by 3% on average, while Abbe numbers were about a quarter too high, and absorption near the edge was often only half the measured."}, "notes": ["The onsets share the error of HSE06's gap. In our tests on 35 oxides of early transition metals to which it gave over 4 eV, HSE06's gap was always wider than the measured one, mostly an edge of absorption, by 1.0 eV on average.", "Coordinates of k are in the reciprocal axes of the conventional cell.", "The remaining notes are on the crystal's structure and ground state.", "In a wide-gap oxide of Ti, V, Nb, Ta, Mo or W, the gap in r²SCAN is typically 0 to 15% below the measured edge of absorption, by our tests."], "values": {"refractive_index_at_long_wavelengths": 2.17, "electronic_permittivity": 4.7, "refractive_index_at_589_nm": 2.25, "refractive_index_at_589_nm_by_polarisation": {"across c": 2.17, "along c": 2.39}, "birefringence_at_long_wavelengths": 0.198, "birefringence_at_589_nm": 0.22, "abbe_number": 20, "onset_of_direct_absorption_at_1_per_μm_eV": 4.41, "onset_above_band_gap_eV": 0.2, "onset_of_direct_absorption_at_10_per_μm_eV": 4.58, "direct_absorption_at_589_nm_per_μm": 0, "efficiency_of_an_ideal_solar_cell_0.5_μm_thick_by_direct_absorption_percent": 0.0}, "measured": ["Measured on TiO2 (rutile, P42/mnm): electronic permittivity 7.37 (weighted mean over directions).", "Measured on TiO2 (anatase, I41/amd): refractive index 2.52 (powder, pigment).", "Measured on TiO2 (rutile, P42/mnm): refractive index 2.58 (single crystal, at 632.8 nm, in the basal plane).", "Measured on TiO2 (rutile, P42/mnm): refractive index 2.7 (at 1000 nm, along c).", "Measured on TiO2 (phase not stated): refractive index 2.584 (single crystal).", "Measured on TiO2 (tetragonal): refractive index 2.616 (single crystal, at 589 nm, in the basal plane).", "Measured on TiO2 (P42/mnm): refractive index 2.9 (at 589 nm, along c).", "Measured on TiO2 (phase not stated): refractive index 2.7.", "Measured on TiO2 (rutile, P42/mnm): refractive index 2.75 (at 480 nm, in the basal plane).", "Measured on TiO2 (rutile, P42/mnm): refractive index 2.71 (at 1529.6 nm, along c).", "Measured on TiO2 (phase not stated): size of the birefringence 0.287 (single crystal).", "Measured on TiO2 (rutile, P42/mnm): size of the birefringence 0.287 (mean value)."], "structure": {"cell": {"a": 10.196, "c": 2.959}, "sites": [["Ti", "8h", 0.1413, 0.325, 0], ["O", "8h", 0.0419, 0.6632, 0], ["O", "8h", 0.291, 0.6561, 0]], "relaxed_in": "r²SCAN", "starting_structure": "a calculated one from the Open Quantum Materials Database"}, "ground_state": {"method": "r²SCAN", "program": "dft", "energy_above_hull_meV_per_atom": 65, "magnetic_order": "none"}, "notes_on_the_results": {"notes": ["Every transition is moved up by 1.16 eV, which makes the least direct gap 4.25 eV, as in HSE06. The band gap in HSE06 is 4.21 eV, and without phonons nothing is absorbed between the two.", "The transition across r²SCAN's least direct gap, at a point near k = (1, 0, 0.18), is forbidden or nearly so: its Kane energy 2|p|²/m is under 0.01 eV. The first transition at that point whose mean Kane energy is 1 eV or more lies 0.46 eV higher.", "The polarisations' onsets lie close together: their spread, from where one reaches 1 per μm to where all do, is 0.07 eV.", "Up to 11 eV, the mean ε₂, smoothed by 0.1 eV, has peaks of 8.2 at 5.3 eV and 7.0 at 9.1 eV.", "The remaining notes are on the crystal's structure and ground state.", "The crystal lies 65 meV per atom above another structure of this formula, a measured one (COD 7206075) in space group I4_1/amd.", "Another structure of this formula, a measured one (COD 9001681) in space group P4_2/mnm, lies 51 meV per atom below the crystal."]}, "run_times": {"this_property": ["HSE06 single point with band energies (12 atoms, 40 k-points, bands at 5 k-points): 22 s on 16 vCPUs (Intel Xeon).", "r²SCAN single point with independent-particle optics (12 atoms, 96 k-points, 48-point k-mesh for the optics, 103 bands, k·p interpolation between the k-points): 46 s on 4 vCPUs (Intel Xeon).", "r²SCAN single point with independent-particle optics (12 atoms, 96 k-points, 1 k-point for the optics, 39 empty bands): 15 s on 4 vCPUs (Intel Xeon).", "Together these used 9.9 vCPU-minutes."]}}